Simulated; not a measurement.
{"formula": "Cu2ZnSiSe2S2", "space_group": "C2", "property": "point defect", "of": {"defect": "Al on Zn's site"}, "method": {"name": "DD-RSH-CAM supercell at one k-point, with the atoms held where r²SCAN left them after a search in PBEsol, and corrected for its size", "program": "VASP 6.6.1, with our DFT code for the band gap and the permittivities, and pydefect 0.10.1 for the correction", "known_error": "Seventeen donors' levels were 0.19 eV from measured ones on average, but the six deeper than 0.1 eV were 0.4 off and the worst 1.7."}, "notes": ["Charges from +1 to −1 were calculated, in a supercell of 48 atoms whose images lie 10.1 Å apart. There, at one mean-value k-point, away from Γ, VASP relaxed eleven defect structures with PBEsol, and then, with r²SCAN, the best at each charge that the defect held. A relaxation stops, often at its first step in the second functional, once it is predicted to gain under 4 meV more in the first or 8 meV in the second, and that gain is counted. One that runs out of steps may have up to 50 meV left. The size correction (after Kumagai and Oba) uses a static permittivity of 9.2 to 10.2 by axis.", "Only the nearest neighbours are listed, so longer bonds may be left out.", "The remaining notes are on the crystal's structure and ground state.", "r²SCAN puts Cu's and Ag's filled d levels too high, so such a compound's gap is typically 0.6 to 1.1 eV too narrow, and can close."], "caution": "Some of these results are doubtful; see the notes after them.", "values": {"host_band_gap_eV": 2.62, "stable_charges": [1, -1], "further_charges_may_be_stable": true, "transition_levels": [{"charges": "+1/-1", "above_valence_band_eV": 2.54, "below_conduction_band_eV": 0.08}]}, "structure": {"cell": {"a": 12.006, "b": 5.363, "c": 5.373, "beta": 116.04}, "sites": [["Cu", "4c", 0.2502, 0, 0.2811], ["Zn", "2a", 0, 0.4911, 0], ["Si", "2b", 0, 0.0148, 0.5], ["Se", "4c", 0.1277, 0.7682, 0.8631], ["S", "4c", 0.1204, 0.2381, 0.3859]], "relaxed_in": "r²SCAN", "starting_structure": "a calculated one from the Open Quantum Materials Database"}, "ground_state": {"method": "r²SCAN", "program": "our DFT code", "energy_above_hull_meV_per_atom": 10, "magnetic_order": "none"}, "notes_on_the_results": {"notes": ["VASP then ran DD-RSH-CAM on four of the defect's structures and on the perfect cell, with the atoms held. Those are the states that were stable in r²SCAN or might become so, and the hybrid hasn't tested any other charge. The valence-band top is the perfect cell's highest level, moved by r²SCAN's step from its k-point to the true top, and the gap of 2.6 eV is DD-RSH-CAM's by our DFT code. DD-RSH-CAM's share of exact exchange falls from 100% at short range to 13% at long range, which is the inverse of the crystal's electronic permittivity, and is half way between at 0.4 Å. In our tests DD-RSH-CAM gives Cu₂O its measured gap, but makes those of CuCl, CuBr and CuI 0.5 to 0.8 eV too wide.", "As the Fermi level rises through the gap, the defect's charge goes from +1 to −1. (+1/−1) lies 2.54 eV above the valence-band top and 0.08 eV below the conduction-band bottom. It takes more than one electron at once, but there the charge 0 lies 0.05 eV higher, so near that a negative U isn't shown.", "Counting from the valence-band top, the study from r²SCAN's energies, in HSE06's gap of 2.1 eV, has (+1/−1) at 1.97 eV. That puts (+1/−1) 0.09 eV below HSE06's conduction-band bottom.", "At a charge of +1, it has 2 S at 2.31 Å and 2 Se at 2.42 Å, where Zn had 2 S at 2.37 Å and 2 Se at 2.47 Å. At a charge of −1, it has 2 S at 2.27 to 2.38 Å, 1 Si at 2.43 Å and 2 Se at 2.50 to 2.87 Å, where Zn had 2 S at 2.37 Å and 2 Se at 2.47 Å, and lies 0.7 Å off the site.", "The level (+1/−1) lies so near the conduction-band bottom that the charge −1 may not be stable."]}, "run_times": {"this_property": ["Our DFT code, r²SCAN DFPT permittivity and Born charges with their ground state (8 atoms, 128 k-points, further k-points of its own for the field's response): 56 s on 16 vCPUs (AMD EPYC).", "Our DFT code, RPA@r²SCAN dielectric matrix at one q-point with its ground state (8 atoms, 4 k-points, 648 empty bands, 150 eV screening cutoff): 11 s on 16 vCPUs (AMD EPYC).", "Our DFT code, DD-RSH-CAM single point (8 atoms, 5×5×5 k-mesh): 87 s on 16 vCPUs (AMD EPYC).", "Our DFT code, DD-RSH-CAM's screened stand-in single point with band energies (8 atoms, 5×5×5 k-mesh, bands at 2 k-points): 2.6 min on 16 vCPUs (AMD EPYC).", "Our DFT code, r²SCAN single point (8 atoms, 60 k-points): 18 s on 4 vCPUs (AMD EPYC 7R13).", "Our DFT code, HSE06 single point with band energies (8 atoms, 5×5×5 k-mesh, bands at 2 k-points): 68 s on 16 vCPUs (AMD EPYC).", "Our DFT code, r²SCAN single point with band energies (8 atoms, 128 k-points, bands at 4 k-points): 18 s on 4 vCPUs (Intel Xeon 6975P-C).", "Our DFT code, r²SCAN DFPT Γ-point phonons, permittivity and Born charges with their ground state (8 atoms, 128 k-points, further k-points of its own for the field's response): 6 s on one H100 GPU.", "pydefect, finite-size charge corrections, 18 runs: 2 to 3 s each on 4 vCPUs, summing to 38 s.", "Its runs, timed or not, include those on the perfect crystal, and the semilocal search for the defect's structures."]}}